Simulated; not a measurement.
{"formula": "Ca4AlSn3", "space_group": "I4/mcm", "property": "optical response and colour of a metal", "method": {"name": "r²SCAN", "program": "dft", "known_error": "In our tests on 21 metals, its reflectance near 633 nm missed the measured one by 4 percentage points in the median, but by 19 to 28 in copper, TiN and AuAl₂, and in an earlier test by 38 in VN."}, "notes": ["The spectrum is that of independent particles, without local fields or spin–orbit coupling. The free electrons' damping isn't calculated, but taken as 0.1 eV. The transitions between bands are smeared by 0.1 eV, and their lifetimes, which would smooth peaks and dips, are left out.", "A reflectance is a flat surface's at normal incidence, and the colour is that of its mirror reflection in daylight. They and ε are means over polarisations. The film is free-standing and has that mean ε, and the sunlight is AM1.5G. The sphere is far smaller than the wavelength, and a value for a range is a mean over photon energy. The dip is the lowest clear local minimum from 390 to 750 nm, and its place is only rough.", "The lowest plasmon is taken as the first energy at which ε₁ rises through zero with an ε₂ under 2, or under 5 if that zero is sharp. The strongest peak of energy loss can lie far higher. Over 8 eV ε₁ often grazes zero, so the plasmon can be many eV wide, and another zero could have counted. Its energy hasn't been tested against measurement."], "values": {"unscreened_plasma_energy_of_free_electrons_eV": 2.38, "least_unscreened_plasma_energy_over_polarisations_eV": 1.18, "polarisation_of_plasmon_and_onset": "along c", "lowest_plasmon_eV": 12.21, "interband_onset_eV": null, "reflectance_percent": {"450 nm": 55, "550 nm": 50, "633 nm": 47, "650 nm": 46}, "permittivity_at_633_nm": {"ε1": 10, "ε2": 18}, "dip_in_reflectance": {"wavelength_nm": 720, "reflectance_percent": 45}, "interband_ε2": {"0.5 eV": 1.0, "0.75 eV": 2.6, "1 eV": 12, "1.25 eV": 30, "1.5 eV": 21, "2 eV": 19, "3 eV": 16, "5 eV": 6.3}, "colour_CIELAB": {"L*": 76, "a*": -1, "b*": -4, "C*": 5}, "sunlight_absorbed_by_an_opaque_piece_percent": 50, "daylight_through_a_10_nm_film_percent": 21, "width_of_hyperbolic_range_eV": 0.33, "absorption_of_a_small_sphere_in_water_um2_per_um3": {"400 to 700 nm": 12, "700 to 1350 nm": 4.3}, "mean_interband_ε2_from_800_to_2500_nm": 15}, "structure": {"cell": {"a": 12.138, "c": 6.023}, "sites": [["Ca", "16k", 0.0832, 0.2154, 0], ["Al", "4b", 0, 0.5, 0.25], ["Sn", "4a", 0, 0, 0.25], ["Sn", "8h", 0.1459, 0.6459, 0]], "relaxed_in": "r²SCAN", "starting_structure": "a calculated one from the Alexandria database"}, "ground_state": {"method": "r²SCAN", "program": "dft", "energy_above_hull_meV_per_atom": 26, "magnetic_order": "none"}, "notes_on_the_results": {"notes": ["The free electrons' plasma energy is 2.38 eV (1.2 across c and 3.8 along c). The plasmon is given for light polarised along c, where the crystal conducts best. That polarisation's ε₁ first rises through zero at 0.74 eV, but with an ε₂ of 8.3 that is too damped to count as a plasmon. The lowest zero that is sharp, or has little loss, is the plasmon at 12.21 eV.", "Up to 8 eV, the mean ε₂ of the transitions between bands has local peaks of 30 at 1.3 eV and 22 at 2.5 eV. For light polarised along c, the ε₂ of the transitions between bands is already over 1 at 0.3 eV, the lowest energy that is looked at, so no onset is given. A clear window, in which it stays under 1 just above the plasmon, is looked for only where the plasmon lies under 5 eV.", "At 633 nm, depending on the polarisation, it reflects 48% across c and 44% along c, a contrast of 4 points.", "The absorption of a small sphere of it in water has no strong, clear peak between 0.5 and 5 eV, but rises to 85 μm² per μm³ by 5 eV. The sphere's plasmon needs ε₁ near −3.5 and a small ε₂.", "From 0.3 eV, the lowest energy that is looked at, to 0.63 eV the crystal is hyperbolic: ε₁ is negative for one polarisation and positive for another, and in both larger in size than ε₂. The loss matters least at 0.39 eV, where ε is 15 + 2.4i across c and −65 + 24i along c. Its upper end is set by the negative ε₁, and just beyond it ε is −9.1 + 9.3i along c."]}, "run_times": {"this_property": ["r²SCAN single point with independent-particle optics (16 atoms, 160 k-points, 80-point k-mesh for the optics, 247 bands, k·p interpolation between the k-points): 3.0 min on 4 vCPUs (AMD EPYC)."]}}